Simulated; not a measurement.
{"material": "amorphous Hf₂La₂O₇ on InGaP₂", "family": "amorphous insulators on silicon, germanium and other cubic channels", "design": {"channel": "InGaP2", "host": "La", "guest": "Hf", "share": 0.5, "nitrogen": 0}, "what": "one cell of amorphous Hf₂La₂O₇", "formula": "Hf18La18O63", "method": "Quenched from the melt with the learned potential PET-MAD, which also gave the vibrations, and relaxed with its cell in r²SCAN (our DFT code). The gap with vibrations is from one snapshot, so its difference from the gap at rest is noisy. A gap is at Γ. It passes over one filled level for every 20 anions, and up to as many empty ones that are spread over fewer than ten atoms. The optical permittivity is from r²SCAN in VASP.", "check_against_measurements": {"summary": "This method failed its check, against internal photoemission from one group on 12 channels and photoemission from seven groups on silicon. Between channels, a change in the insulator's conduction edge over the channel's valence edge was 0.68 eV off (root mean square), where 0.5 was allowed and predicting no change gives 0.70. A change of insulator was 0.69 eV off for electrons, against 0.64, and 0.87 for holes, against 0.92. Without silica, both were about twice as far off as predicting no change. Against internal photoemission, the conduction edges of insulators other than silica lay 0.5 eV too low on silicon, on average, and 0.5 eV too high on germanium. Barriers for holes were 0.7 eV too high on average, and Al₂O₃'s and HfO₂'s on silicon 0.9 to 2.3 eV too high. Nine of the alloy channels weren't compared, SiGe among them. The channel's gap, which the barrier for electrons subtracts, is unchecked, as are the density, the permittivity and the bonds.", "properties": {}}, "caveats": ["By our own rule, a cell is partly crystallised if its cations' strongest Bragg peak is over half a perfect crystal's. Glassy ones have 0.15 to 0.4 of it, and some lie between.", "The hybrid's gaps of these glasses can miss those of real films by about 2 eV either way. Silica's is 9.9 eV against a measured 8.9 (Afanas'ev and Stesmans, 2000)."], "quench_ps": 13.8, "partly_crystallised": false, "density_g_cm3": 7.399, "optical_permittivity_zz": 4.14, "gap_ev": {"r2scan": 4.279, "hse06": 5.334, "dielectric_dependent_pbe0": 6.002, "dielectric_dependent_pbe0_with_vibrations": 5.885}, "cations": {"Hf": {"anions_around": 6.0, "median_bond_angstrom": 2.093}, "La": {"anions_around": 6.944, "median_bond_angstrom": 2.468}}, "largest_force_left_ev_angstrom": 0.045, "structure_from_learned_potential": {"lattice_angstrom": [[11.434, 0.0, 0.0], [0.0, 11.434, 0.0], [0.0, 0.0, 11.434]], "sites_fractional": [["O", 0.5517, 0.6814, 0.2571], ["Hf", 0.0323, 0.0936, 0.8855], ["Hf", 0.2126, 0.7417, 0.2039], ["O", 0.6955, 0.4787, 0.3364], ["O", 0.7421, 0.935, 0.0244], ["O", 0.522, 0.2966, 0.335], ["O", 0.6973, 0.9067, 0.7712], ["Hf", 0.6569, 0.1566, 0.4935], ["O", 0.4755, 0.3654, 0.848], ["O", 0.6663, 0.9783, 0.5273], ["La", 0.9575, 0.6398, 0.6158], ["O", 0.8848, 0.0386, 0.8028], ["O", 0.9284, 0.0079, 0.5086], ["O", 0.1494, 0.0497, 0.4599], ["O", 0.3669, 0.9145, 0.861], ["Hf", 0.2958, 0.9817, 0.3555], ["O", 0.83, 0.6785, 0.0289], ["O", 0.8165, 0.6945, 0.756], ["La", 0.7729, 0.5473, 0.8719], ["O", 0.4043, 0.4755, 0.0472], ["O", 0.2152, 0.5794, 0.486], ["Hf", 0.8019, 0.9675, 0.6436], ["O", 0.8223, 0.2337, 0.4277], ["O", 0.6521, 0.1965, 0.1075], ["La", 0.6645, 0.7588, 0.1071], ["O", 0.3235, 0.412, 0.325], ["O", 0.1605, 0.644, 0.6836], ["O", 0.3014, 0.7802, 0.3508], ["La", 0.2188, 0.7525, 0.8564], ["La", 0.3154, 0.3042, 0.9635], ["Hf", 0.9979, 0.1618, 0.4295], ["La", 0.5805, 0.8479, 0.391], ["O", 0.4309, 0.4136, 0.5811], ["O", 0.187, 0.9323, 0.2265], ["O", 0.38, 0.9155, 0.4997], ["O", 0.4815, 0.1724, 0.5398], ["O", 0.6314, 0.0813, 0.3272], ["Hf", 0.4918, 0.531, 0.9074], ["O", 0.1693, 0.14, 0.9971], ["O", 0.14, 0.3907, 0.0302], ["O", 0.6467, 0.3171, 0.5979], ["La", 0.3709, 0.02, 0.6915], ["Hf", 0.2645, 0.7544, 0.5238], ["O", 0.5308, 0.1267, 0.7752], ["La", 0.5081, 0.4872, 0.2224], ["La", 0.3031, 0.9837, 0.0425], ["Hf", 0.1565, 0.2615, 0.6807], ["O", 0.3983, 0.6672, 0.5976], ["La", 0.9789, 0.5705, 0.1318], ["La", 0.975, 0.8787, 0.3244], ["O", 0.9451, 0.4883, 0.7493], ["Hf", 0.3744, 0.2948, 0.4452], ["O", 0.1332, 0.0807, 0.7195], ["O", 0.4084, 0.1663, 0.0802], ["La", 0.7843, 0.0562, 0.1853], ["La", 0.6908, 0.0894, 0.8859], ["O", 0.9807, 0.5223, 0.3495], ["O", 0.5845, 0.6812, 0.9323], ["O", 0.9705, 0.0808, 0.271], ["O", 0.0663, 0.3027, 0.3417], ["La", 0.5741, 0.75, 0.73], ["Hf", 0.8455, 0.4077, 0.3688], ["O", 0.9507, 0.8559, 0.6776], ["La", 0.8891, 0.8337, 0.8934], ["O", 0.4355, 0.977, 0.2378], ["Hf", 0.1584, 0.4645, 0.3687], ["O", 0.6447, 0.7242, 0.5411], ["La", 0.6201, 0.5223, 0.5321], ["Hf", 0.759, 0.3305, 0.0472], ["O", 0.3261, 0.2207, 0.7155], ["Hf", 0.2925, 0.5252, 0.6511], ["Hf", 0.0799, 0.9485, 0.604], ["Hf", 0.4965, 0.1515, 0.2308], ["O", 0.3387, 0.1549, 0.3368], ["O", 0.7557, 0.1337, 0.6464], ["O", 0.0678, 0.6187, 0.9361], ["O", 0.0381, 0.7567, 0.1836], ["Hf", 0.0594, 0.4519, 0.8818], ["O", 0.2249, 0.866, 0.6624], ["O", 0.177, 0.5703, 0.2272], ["La", 0.8449, 0.3138, 0.6831], ["O", 0.0109, 0.2462, 0.582], ["O", 0.0888, 0.807, 0.4837], ["O", 0.2887, 0.7731, 0.0568], ["O", 0.2028, 0.4154, 0.7699], ["Hf", 0.5033, 0.2811, 0.6992], ["O", 0.7684, 0.8643, 0.2748], ["O", 0.605, 0.5423, 0.7459], ["O", 0.9081, 0.4281, 0.9846], ["O", 0.038, 0.2682, 0.8189], ["O", 0.9124, 0.1474, 0.0205], ["O", 0.7422, 0.2928, 0.8745], ["O", 0.8281, 0.4741, 0.5381], ["La", 0.0484, 0.2418, 0.139], ["O", 0.6497, 0.4644, 0.045], ["O", 0.8626, 0.3457, 0.1956], ["O", 0.0782, 0.923, 0.9151], ["O", 0.3615, 0.5939, 0.8124], ["O", 0.2182, 0.3509, 0.5305]]}, "structure_after_r2scan": {"lattice_angstrom": [[11.285, -0.059, 0.298], [-0.059, 11.682, -0.079], [0.298, -0.079, 11.45]], "sites_fractional": [["O", 0.5607, 0.6813, 0.267], ["Hf", 0.0314, 0.094, 0.883], ["Hf", 0.2181, 0.7428, 0.2016], ["O", 0.6961, 0.4711, 0.3466], ["O", 0.7336, 0.941, 0.0253], ["O", 0.5192, 0.3003, 0.3185], ["O", 0.6906, 0.9085, 0.7759], ["Hf", 0.6615, 0.1539, 0.4976], ["O", 0.4657, 0.3751, 0.8379], ["O", 0.6673, 0.9806, 0.5313], ["La", 0.9509, 0.6392, 0.6241], ["O", 0.881, 0.0413, 0.8053], ["O", 0.9296, 0.0103, 0.5125], ["O", 0.1516, 0.0442, 0.4576], ["O", 0.3731, 0.9104, 0.8505], ["Hf", 0.3045, 0.9776, 0.3527], ["O", 0.8228, 0.6848, 0.0345], ["O", 0.811, 0.6929, 0.7696], ["La", 0.7647, 0.5454, 0.8886], ["O", 0.4067, 0.4725, 0.046], ["O", 0.2068, 0.5798, 0.4788], ["Hf", 0.799, 0.9733, 0.6472], ["O", 0.8284, 0.231, 0.4377], ["O", 0.6526, 0.185, 0.1024], ["La", 0.6521, 0.7696, 0.1094], ["O", 0.3242, 0.4097, 0.3184], ["O", 0.1569, 0.6477, 0.6775], ["O", 0.3042, 0.7811, 0.3472], ["La", 0.212, 0.7553, 0.8524], ["La", 0.3223, 0.2984, 0.9685], ["Hf", 0.0054, 0.1604, 0.4296], ["La", 0.5873, 0.8397, 0.4032], ["O", 0.4332, 0.4143, 0.575], ["O", 0.1949, 0.9298, 0.2259], ["O", 0.3854, 0.9144, 0.4952], ["O", 0.4831, 0.1776, 0.5353], ["O", 0.6345, 0.092, 0.3307], ["Hf", 0.4717, 0.538, 0.8968], ["O", 0.1715, 0.1351, 0.9909], ["O", 0.1427, 0.386, 0.0254], ["O", 0.6492, 0.3178, 0.5973], ["La", 0.3691, 0.0215, 0.6875], ["Hf", 0.2628, 0.7525, 0.5206], ["O", 0.5199, 0.1373, 0.7797], ["La", 0.515, 0.4876, 0.2188], ["La", 0.3039, 0.9834, 0.0393], ["Hf", 0.1562, 0.2639, 0.6798], ["O", 0.3976, 0.6617, 0.581], ["La", 0.9768, 0.5804, 0.1313], ["La", 0.9784, 0.884, 0.328], ["O", 0.9406, 0.4865, 0.7588], ["Hf", 0.3765, 0.2963, 0.4367], ["O", 0.1321, 0.081, 0.715], ["O", 0.4077, 0.1618, 0.081], ["La", 0.7882, 0.0556, 0.1858], ["La", 0.6798, 0.0962, 0.8878], ["O", 0.9798, 0.5092, 0.3318], ["O", 0.5759, 0.6729, 0.9438], ["O", 0.9762, 0.0805, 0.2719], ["O", 0.0755, 0.2986, 0.3421], ["La", 0.575, 0.7515, 0.7395], ["Hf", 0.8451, 0.3992, 0.3712], ["O", 0.9414, 0.8577, 0.6765], ["La", 0.8778, 0.8404, 0.8927], ["O", 0.4456, 0.9771, 0.2303], ["Hf", 0.1598, 0.4669, 0.3589], ["O", 0.6561, 0.7262, 0.5507], ["La", 0.6217, 0.5253, 0.5374], ["Hf", 0.7688, 0.3197, 0.0518], ["O", 0.3222, 0.2201, 0.7095], ["Hf", 0.2853, 0.5239, 0.6352], ["Hf", 0.0787, 0.9474, 0.6031], ["Hf", 0.5025, 0.1505, 0.226], ["O", 0.3433, 0.1504, 0.3424], ["O", 0.7489, 0.1346, 0.6567], ["O", 0.0736, 0.6125, 0.9382], ["O", 0.0426, 0.7572, 0.189], ["Hf", 0.0599, 0.4491, 0.8832], ["O", 0.2221, 0.8661, 0.6591], ["O", 0.1845, 0.5747, 0.2231], ["La", 0.8437, 0.3149, 0.6826], ["O", 0.0143, 0.2423, 0.583], ["O", 0.0869, 0.8069, 0.4838], ["O", 0.2921, 0.7752, 0.0496], ["O", 0.2014, 0.4193, 0.762], ["Hf", 0.4967, 0.2831, 0.6936], ["O", 0.7706, 0.8692, 0.2762], ["O", 0.6037, 0.5464, 0.751], ["O", 0.9091, 0.4298, 0.9956], ["O", 0.038, 0.2682, 0.8217], ["O", 0.9118, 0.153, 0.0209], ["O", 0.7455, 0.2931, 0.878], ["O", 0.8356, 0.4756, 0.539], ["La", 0.0501, 0.243, 0.1396], ["O", 0.6636, 0.451, 0.068], ["O", 0.8586, 0.3202, 0.2047], ["O", 0.0706, 0.9249, 0.911], ["O", 0.3528, 0.6038, 0.8024], ["O", 0.2196, 0.3598, 0.5312]]}, "run_times": ["r²SCAN and HSE06 on the channel's crystal in our DFT code (8 atoms): 85 s on 16 vCPUs (Intel Xeon).", "melt, quench and vibrations of the glass with PET-MAD, 6 runs (99 atoms): 818 to 2,254 s each on 4 vCPUs (AMD EPYC, Intel Xeon).", "r²SCAN relaxation of the glass in our DFT code, 6 runs (99 atoms): 129 to 934 s each on 16 vCPUs (AMD EPYC, Intel Xeon).", "levels of the glass in our DFT code, once with HSE06 and twice with dielectric-dependent PBE0, 6 runs (99 atoms): 466 to 1,230 s each on 16 vCPUs (AMD EPYC, Intel Xeon).", "melt and quench of the insulator on the channel with PET-MAD, 10 runs (221 atoms): 504 to 1,746 s each on 16 vCPUs (AMD EPYC, Intel Xeon).", "r²SCAN relaxation of the stack in our DFT code, 10 runs (221 atoms): 222 to 866 s each on 16 vCPUs (AMD EPYC, Intel Xeon)."]}